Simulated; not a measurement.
{"formula": "MnCoAl5", "space_group": "P4/mmm", "property": "electric field gradients and quadrupole couplings", "method": {"name": "r²SCAN", "program": "dft", "known_error": "In our tests on 74 crystals, none a known magnet or with a U, 83 quadrupole couplings lay typically 10% from the measured ones, but small ones can be far off, and in four salts with nearly degenerate d orbitals Fe's Mössbauer splittings were mostly 1.6 to 3 times too large."}, "notes": ["The gradients are for atoms at rest. Vzz is the tensor's principal value of largest size. A coupling is the size of eQVzz/h, for the isotope's tabulated quadrupole moment Q (Stone, IAEA, INDC(NDS)-0833, 2021). A site's number counts its element's sites in the structure's order.", "The gradients are those of the magnetic state, whose order, uneven filling of the orbitals or slight distortion can give a site a gradient or an asymmetry that the structure's symmetry forbids. Where it makes a site's atoms differ, the largest is given. An NQR line leaves out the hyperfine field of that order, which would split it.", "The remaining notes are on the crystal's structure and ground state.", "r²SCAN puts the magnetic metals Cr, Fe and Co too low in energy beside many of their compounds, so one that has been made can seem unstable, most of all where that element is among its competing phases.", "r²SCAN can give a metal moments that are too large, or that the real one lacks, and can choose the wrong order."], "caution": "Some of these results are doubtful; see the notes after them.", "structure": {"cell": {"a": 4.019, "c": 6.384}, "sites": [["Mn", "1a", 0, 0, 0], ["Co", "1b", 0, 0, 0.5], ["Al", "1c", 0.5, 0.5, 0], ["Al", "4i", 0, 0.5, 0.295]], "relaxed_in": "r²SCAN", "starting_structure": "a calculated one from the Alexandria database"}, "values": {"sites": {"Mn": {"Vzz_1e21_V_per_m2": -0.93, "asymmetry": 0.0, "isotope": "55Mn", "quadrupole_coupling_size_MHz": 7.42, "highest_NQR_line_MHz": 2.23}, "Co": {"Vzz_1e21_V_per_m2": 3.23, "asymmetry": 0.0, "isotope": "59Co", "quadrupole_coupling_size_MHz": 32.8, "highest_NQR_line_MHz": 7.03}, "Al1": {"Vzz_1e21_V_per_m2": -0.39, "asymmetry": 0.0, "Vzz_axis": "along c", "isotope": "27Al", "quadrupole_coupling_size_MHz": 1.36, "highest_NQR_line_MHz": 0.409}, "Al2": {"Vzz_1e21_V_per_m2": 2.97, "asymmetry": 0.82, "Vzz_axis": "at right angles to c", "isotope": "27Al", "quadrupole_coupling_size_MHz": 10.5, "highest_NQR_line_MHz": 2.87}}}, "ground_state": {"method": "r²SCAN", "program": "dft", "energy_above_hull_meV_per_atom": 47, "magnetic_order": "ferromagnetic", "kind_of_order_is_decided_in_this_method": false}, "notes_on_the_results": {"notes": ["By Löwdin's projections, Al1's p orbital along the axis of Vzz holds 0.80 electrons, and the two across it 0.83 each on average; Al2's p orbital along the axis of Vzz holds 0.62 electrons, and the two across it 0.81 each on average. These counts move charge from anions to cations, so they compare only between sites with like neighbours, and to about 0.03 electron. In our tests an imbalance of under 0.2 electron followed the gradient poorly.", "At Mn and Co, a coarser mesh of k-points may change the gradient by up to a quarter, or by 0.04 × 10²¹ V/m² where it is small.", "Where the asymmetry is near 1, Vzz's sign and axis say little.", "The remaining notes are on the crystal's structure and ground state.", "The magnetic order is undecided, since the lowest states are too close to rank with confidence."]}, "run_times": {"this_property": ["r²SCAN single point with electric field gradients, 2 runs (7 atoms, spin-polarised): 17 s (1,694 k-points) and 26 s (3,600 k-points) on 16 vCPUs (AMD EPYC).", "r²SCAN single point (7 atoms, 864 k-points, spin-polarised): 36 s on 4 vCPUs (AMD EPYC).", "Together these used 14 vCPU-minutes."]}}